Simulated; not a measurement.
{"formula": "NbTe4", "space_group": "P4/ncc", "property": "electric field gradients and quadrupole couplings", "method": {"name": "r²SCAN+rVV10", "program": "dft", "known_error": "In our tests on 74 crystals, 83 quadrupole couplings of various elements lay typically 10% from the measured ones, and within 25% four times in five, though small ones can be far off."}, "notes": ["The gradients are for atoms at rest. Vzz is the tensor's principal value of largest size. A coupling is the size of eQVzz/h, for the isotope's tabulated quadrupole moment Q (Stone, IAEA, INDC(NDS)-0833, 2021). A site's number counts its element's sites in the structure's order.", "Spin–orbit coupling is left out, which can move the gradients at and beside Te. In our tests it moved some heavy elements' by next to nothing, and Bi's in Bi₂Se₃ by over half."], "caution": "Some of these results are doubtful; see the notes after them.", "structure": {"origin_choice": 2, "cell": {"a": 9.265, "c": 20.74}, "sites": [["Nb", "4c", 0.25, 0.25, 0.069], ["Nb", "4c", 0.25, 0.25, 0.2638], ["Nb", "4c", 0.25, 0.25, 0.4155], ["Te", "16g", 0.0062, 0.1653, 0.3354], ["Te", "16g", 0.011, 0.1569, 0.9969], ["Te", "16g", 0.0342, 0.1529, 0.6662]], "relaxed_in": "r²SCAN+rVV10", "starting_structure": "a calculated one from the Open Quantum Materials Database"}, "values": {"sites": {"Nb1": {"Vzz_1e21_V_per_m2": -0.42, "asymmetry": 0.0, "Vzz_axis": "along c", "isotope": "93Nb", "quadrupole_coupling_size_MHz": 3.24, "highest_NQR_line_MHz": 0.54}, "Nb2": {"Vzz_1e21_V_per_m2": -1.29, "asymmetry": 0.0, "Vzz_axis": "along c (towards a neighbouring Nb)", "isotope": "93Nb", "quadrupole_coupling_size_MHz": 9.99, "highest_NQR_line_MHz": 1.66}, "Nb3": {"Vzz_1e21_V_per_m2": -7.49, "asymmetry": 0.0, "Vzz_axis": "along c (towards a neighbouring Nb)", "isotope": "93Nb", "quadrupole_coupling_size_MHz": 58.0, "highest_NQR_line_MHz": 9.66}, "Te1": {"Vzz_1e21_V_per_m2": 36.8, "asymmetry": 0.35}, "Te2": {"Vzz_1e21_V_per_m2": 44.9, "asymmetry": 0.32}, "Te3": {"Vzz_1e21_V_per_m2": 46.8, "asymmetry": 0.27}}}, "ground_state": {"method": "r²SCAN+rVV10", "program": "dft", "energy_above_hull_meV_per_atom": 0, "magnetic_order": "none"}, "notes_on_the_results": {"notes": ["At Nb1, a coarser mesh of k-points changes the gradient by 8%.", "At Nb2, a coarser mesh of k-points changes the gradient by 5%.", "By Löwdin's projections, Nb1's d orbitals hold 4.35 electrons, and dxy + dx²−y² − (dxz + dyz)/2 − dz² is −0.01, with z along the axis of Vzz; Nb2's d orbitals hold 4.34 electrons, and dxy + dx²−y² − (dxz + dyz)/2 − dz² is −0.05, with z along the axis of Vzz; Nb3's d orbitals hold 4.38 electrons, and dxy + dx²−y² − (dxz + dyz)/2 − dz² is −0.27, with z along the axis of Vzz. These counts move charge from anions to cations, so they compare only between sites with like neighbours, and to about 0.03 electron. A positive imbalance makes Vzz more positive, but uneven p orbitals, which aren't counted, often outweigh it.", "At Te1, Te2 and Te3, a coarser mesh of k-points may change the gradient by up to a quarter, or by 0.04 × 10²¹ V/m² where it is small."]}, "run_times": {"this_property": ["r²SCAN+rVV10 single point with electric field gradients, 2 runs (60 atoms): 95 s (32 k-points) and 3.0 min (64 k-points) on 16 vCPUs (AMD EPYC).", "r²SCAN+rVV10 single point (60 atoms, 64 k-points): 4.0 min on 16 vCPUs (AMD EPYC).", "Together these used 2.3 vCPU-hours."]}}